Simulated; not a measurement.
{"series": "Responses to fields and strains: ZnO with n Ca on cation sites, in a cell of 48 formula units, as a film at -1% strain", "what_changes": "the number n", "about": "These values are gathered from the members' own records, and the series may have further members that aren't given here. A pair of members is compared in the methods that have both. The methods disagree on it if two put it in opposite orders, each by more than any stated margin, and it's otherwise too close to tell if one is within that margin. Signs are counted likewise. A percentage is null where the mean size is within the margin. Agreement between methods doesn't show that they're right.", "quantities": [{"quantity": "the wurtzite phase's static permittivity along c", "methods_and_checks": ["DFT, for one domain at 0 K, from structures that the learned potential PET-MAD proposed. Each functional has its own relaxations. Against measurements, the static permittivity of stress-free cells in r²SCAN+rVV10 had errors of +12 to +18% (2 values) in ZnO and its alloys."], "members": [{"member": "n = 0 (Zn48O48)", "r²SCAN+rVV10": 9.3, "r²SCAN": 9.43, "PBEsol": 10.65, "LDA": 9.91}, {"member": "n = 4 (Zn44Ca4O48)", "r²SCAN+rVV10": 9.34, "r²SCAN": 9.47, "PBEsol": 10.4, "LDA": 9.74}, {"member": "n = 12 (Zn36Ca12O48)", "r²SCAN+rVV10": 9.83, "r²SCAN": 9.87, "PBEsol": 10.45, "LDA": 9.95}], "agreement": {"margin": 0.05, "all methods": {"on_each_member's_sign": {"agree": 3, "disagree": 0}, "on_each_pair's_order": {"agree": 0, "disagree": 1, "too_close_to_tell": 2}}, "r²SCAN against r²SCAN+rVV10": {"on_each_member's_sign": {"agree": 3, "disagree": 0}, "on_each_pair's_order": {"agree": 2, "disagree": 0, "too_close_to_tell": 1}, "mean_difference": 0.1, "mean_absolute_difference_as_percent_of_the_mean_size": 1.1, "mean_absolute_difference_in_changes_between_members_as_percent_of_their_mean_size": 17.0}, "PBEsol against r²SCAN+rVV10": {"on_each_member's_sign": {"agree": 3, "disagree": 0}, "on_each_pair's_order": {"agree": 0, "disagree": 1, "too_close_to_tell": 2}, "mean_difference": 1.01, "mean_absolute_difference_as_percent_of_the_mean_size": 10.6, "mean_absolute_difference_in_changes_between_members_as_percent_of_their_mean_size": 137.7}, "LDA against r²SCAN+rVV10": {"on_each_member's_sign": {"agree": 3, "disagree": 0}, "on_each_pair's_order": {"agree": 1, "disagree": 0, "too_close_to_tell": 2}, "mean_difference": 0.377, "mean_absolute_difference_as_percent_of_the_mean_size": 4.0, "mean_absolute_difference_in_changes_between_members_as_percent_of_their_mean_size": 92.5}}}, {"quantity": "the wurtzite phase's e33, in C/m²", "methods_and_checks": ["DFT, for one domain at 0 K, from structures that the learned potential PET-MAD proposed. Each functional has its own relaxations. Against measurements, the constants e of stress-free cells in r²SCAN+rVV10 had errors of +9 to +43% (3 values) in ZnO and its alloys."], "members": [{"member": "n = 0 (Zn48O48)", "r²SCAN+rVV10": 1.21, "r²SCAN": 1.15, "PBEsol": 1.13, "LDA": 1.21}, {"member": "n = 4 (Zn44Ca4O48)", "r²SCAN+rVV10": 1.33, "r²SCAN": 1.26, "PBEsol": 1.21, "LDA": 1.3}, {"member": "n = 12 (Zn36Ca12O48)", "r²SCAN+rVV10": 1.68, "r²SCAN": 1.57, "PBEsol": 1.48, "LDA": 1.61}], "agreement": {"margin": 0.015, "all methods": {"on_each_member's_sign": {"agree": 3, "disagree": 0}, "on_each_pair's_order": {"agree": 3, "disagree": 0}}, "r²SCAN against r²SCAN+rVV10": {"on_each_member's_sign": {"agree": 3, "disagree": 0}, "on_each_pair's_order": {"agree": 3, "disagree": 0}, "mean_difference": -0.08, "mean_absolute_difference_as_percent_of_the_mean_size": 5.7, "mean_absolute_difference_in_changes_between_members_as_percent_of_their_mean_size": 10.6}, "PBEsol against r²SCAN+rVV10": {"on_each_member's_sign": {"agree": 3, "disagree": 0}, "on_each_pair's_order": {"agree": 3, "disagree": 0}, "mean_difference": -0.133, "mean_absolute_difference_as_percent_of_the_mean_size": 9.5, "mean_absolute_difference_in_changes_between_members_as_percent_of_their_mean_size": 25.5}, "LDA against r²SCAN+rVV10": {"on_each_member's_sign": {"agree": 3, "disagree": 0}, "on_each_pair's_order": {"agree": 3, "disagree": 0}, "mean_difference": -0.0333, "mean_absolute_difference_as_percent_of_the_mean_size": 2.4, "mean_absolute_difference_in_changes_between_members_as_percent_of_their_mean_size": 14.9}}}, {"quantity": "the wurtzite phase's d33 with its plane clamped, in pm/V", "methods_and_checks": ["DFT, for one domain at 0 K, from structures that the learned potential PET-MAD proposed. Each functional has its own relaxations. Against measurements, the constants d of stress-free cells in r²SCAN+rVV10 had errors of +71 to +122% (2 values) in ZnO and its alloys."], "members": [{"member": "n = 0 (Zn48O48)", "r²SCAN+rVV10": 4.93, "r²SCAN": 4.74, "PBEsol": 4.79, "LDA": 4.63}, {"member": "n = 4 (Zn44Ca4O48)", "r²SCAN+rVV10": 6.42, "r²SCAN": 6.13, "PBEsol": 5.96, "LDA": 5.83}, {"member": "n = 12 (Zn36Ca12O48)", "r²SCAN+rVV10": 11.52, "r²SCAN": 10.53, "PBEsol": 9.87, "LDA": 10.17}], "agreement": {"margin": 0.05, "all methods": {"on_each_member's_sign": {"agree": 3, "disagree": 0}, "on_each_pair's_order": {"agree": 3, "disagree": 0}}, "r²SCAN against r²SCAN+rVV10": {"on_each_member's_sign": {"agree": 3, "disagree": 0}, "on_each_pair's_order": {"agree": 3, "disagree": 0}, "mean_difference": -0.49, "mean_absolute_difference_as_percent_of_the_mean_size": 6.4, "mean_absolute_difference_in_changes_between_members_as_percent_of_their_mean_size": 12.1}, "PBEsol against r²SCAN+rVV10": {"on_each_member's_sign": {"agree": 3, "disagree": 0}, "on_each_pair's_order": {"agree": 3, "disagree": 0}, "mean_difference": -0.75, "mean_absolute_difference_as_percent_of_the_mean_size": 9.8, "mean_absolute_difference_in_changes_between_members_as_percent_of_their_mean_size": 22.9}, "LDA against r²SCAN+rVV10": {"on_each_member's_sign": {"agree": 3, "disagree": 0}, "on_each_pair's_order": {"agree": 3, "disagree": 0}, "mean_difference": -0.747, "mean_absolute_difference_as_percent_of_the_mean_size": 9.8, "mean_absolute_difference_in_changes_between_members_as_percent_of_their_mean_size": 15.9}}}, {"quantity": "the wurtzite phase's thickness coupling kt², in %", "methods_and_checks": ["DFT, for one domain at 0 K, from structures that the learned potential PET-MAD proposed. Each functional has its own relaxations. This quantity wasn't checked against measurements in ZnO."], "members": [{"member": "n = 0 (Zn48O48)", "r²SCAN+rVV10": 6.7, "r²SCAN": 6.1, "PBEsol": 5.4, "LDA": 6.0}, {"member": "n = 4 (Zn44Ca4O48)", "r²SCAN+rVV10": 9.3, "r²SCAN": 8.4, "PBEsol": 7.3, "LDA": 8.1}, {"member": "n = 12 (Zn36Ca12O48)", "r²SCAN+rVV10": 18.2, "r²SCAN": 15.9, "PBEsol": 13.7, "LDA": 15.7}], "agreement": {"margin": 0.15, "all methods": {"on_each_member's_sign": {"agree": 3, "disagree": 0}, "on_each_pair's_order": {"agree": 3, "disagree": 0}}, "r²SCAN against r²SCAN+rVV10": {"on_each_member's_sign": {"agree": 3, "disagree": 0}, "on_each_pair's_order": {"agree": 3, "disagree": 0}, "mean_difference": -1.27, "mean_absolute_difference_as_percent_of_the_mean_size": 11.1, "mean_absolute_difference_in_changes_between_members_as_percent_of_their_mean_size": 14.8}, "PBEsol against r²SCAN+rVV10": {"on_each_member's_sign": {"agree": 3, "disagree": 0}, "on_each_pair's_order": {"agree": 3, "disagree": 0}, "mean_difference": -2.6, "mean_absolute_difference_as_percent_of_the_mean_size": 22.8, "mean_absolute_difference_in_changes_between_members_as_percent_of_their_mean_size": 27.8}, "LDA against r²SCAN+rVV10": {"on_each_member's_sign": {"agree": 3, "disagree": 0}, "on_each_pair's_order": {"agree": 3, "disagree": 0}, "mean_difference": -1.47, "mean_absolute_difference_as_percent_of_the_mean_size": 12.9, "mean_absolute_difference_in_changes_between_members_as_percent_of_their_mean_size": 15.7}}}, {"quantity": "the wurtzite phase's C33, in GPa", "methods_and_checks": ["DFT, for one domain at 0 K, from structures that the learned potential PET-MAD proposed. Each functional has its own relaxations. Against measurements, the stiffness of stress-free cells in r²SCAN+rVV10 had errors of −19 to +14% (5 values) in ZnO and its alloys."], "members": [{"member": "n = 0 (Zn48O48)", "r²SCAN+rVV10": 244.0, "r²SCAN": 242.0, "PBEsol": 236.0, "LDA": 261.0}, {"member": "n = 4 (Zn44Ca4O48)", "r²SCAN+rVV10": 207.0, "r²SCAN": 206.0, "PBEsol": 204.0, "LDA": 223.0}, {"member": "n = 12 (Zn36Ca12O48)", "r²SCAN+rVV10": 146.0, "r²SCAN": 149.0, "PBEsol": 150.0, "LDA": 159.0}], "agreement": {"margin": 1.5, "all methods": {"on_each_member's_sign": {"agree": 3, "disagree": 0}, "on_each_pair's_order": {"agree": 3, "disagree": 0}}, "r²SCAN against r²SCAN+rVV10": {"on_each_member's_sign": {"agree": 3, "disagree": 0}, "on_each_pair's_order": {"agree": 3, "disagree": 0}, "mean_difference": 0.0, "mean_absolute_difference_as_percent_of_the_mean_size": 1.0, "mean_absolute_difference_in_changes_between_members_as_percent_of_their_mean_size": 5.1}, "PBEsol against r²SCAN+rVV10": {"on_each_member's_sign": {"agree": 3, "disagree": 0}, "on_each_pair's_order": {"agree": 3, "disagree": 0}, "mean_difference": -2.33, "mean_absolute_difference_as_percent_of_the_mean_size": 2.5, "mean_absolute_difference_in_changes_between_members_as_percent_of_their_mean_size": 12.2}, "LDA against r²SCAN+rVV10": {"on_each_member's_sign": {"agree": 3, "disagree": 0}, "on_each_pair's_order": {"agree": 3, "disagree": 0}, "mean_difference": 15.3, "mean_absolute_difference_as_percent_of_the_mean_size": 7.7, "mean_absolute_difference_in_changes_between_members_as_percent_of_their_mean_size": 4.1}}}]}